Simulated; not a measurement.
{"material": "amorphous Be₀.₈Hf₀.₂O₁.₂ on GaN", "family": "amorphous insulators on GaN and silicon carbide", "design": {"channel": "GaN", "host": "Be", "guest": "Hf", "share": 0.2, "nitrogen": 0}, "what": "one cell of amorphous Be₀.₈Hf₀.₂O₁.₂", "formula": "Be48Hf12O72", "method": "Quenched from the melt with the learned potential PET-MAD, which also gave the vibrations, and relaxed with its cell in r²SCAN (our DFT code). The gap with vibrations is from one snapshot, so its difference from the gap at rest is noisy. A gap is at Γ. It passes over one filled level for every 20 anions, and up to as many empty ones that are spread over fewer than ten atoms. The optical permittivity is from r²SCAN in VASP.", "check_against_measurements": {"summary": "Barriers for holes were compared with 18 photoemission values from three groups, mostly of simple oxides on GaN. A change of insulator within one group's values was 0.63 eV off, against 1.03 eV for predicting no change, but among the metal oxides alone it was hardly better than predicting no change. Barriers for electrons failed the same check (1.6 eV off, no better than no change), and oxynitrides, the interface's own dipole and the other properties are unchecked.", "properties": {"barrier for holes": {"bar": "missed, with an error in a change of 0.63 eV, where 0.5 was allowed and predicting no change gives 1.03", "least_change_taken_as_resolved": "0.65 eV"}}, "failed": {"barrier for electrons": "an error in a change of 1.63 eV, against a bar of 0.50 and 1.60 for predicting no change"}}, "known_limit": "Against 12 measured cases on GaN and SiC, ten of this method's conduction edges were within about 0.8 eV, as often high as low. MgO's was about 3 eV too low, and that of an oxide of Al and Ti 1.5 eV too high. So a change in the barrier for electrons between insulators was no better than predicting none.", "caveats": ["By our own rule, a cell is partly crystallised if its cations' strongest Bragg peak is over half a perfect crystal's. Glassy ones have 0.15 to 0.4 of it, and some lie between.", "The hybrid's gaps of these glasses can miss those of real films by about 2 eV either way. Silica's is 9.9 eV against a measured 8.9 (Afanas'ev and Stesmans, 2000), and MgO's barriers on GaN are 2.3 eV for holes and 0.1 for electrons, against a measured 1.2 and 2.8 (Supardan and colleagues, 2019)."], "quench_ps": 15.0, "partly_crystallised": false, "density_g_cm3": 4.551, "optical_permittivity_zz": 3.012, "gap_ev": {"r2scan": 5.115, "hse06": 6.266, "dielectric_dependent_pbe0": 7.822, "dielectric_dependent_pbe0_with_vibrations": 7.234}, "cations": {"Be": {"anions_around": 3.458, "median_bond_angstrom": 1.581}, "Hf": {"anions_around": 6.5, "median_bond_angstrom": 2.114}}, "largest_force_left_ev_angstrom": 0.014, "structure_from_learned_potential": {"lattice_angstrom": [[11.078, 0.0, 0.0], [0.0, 11.078, 0.0], [0.0, 0.0, 11.078]], "sites_fractional": [["Hf", 0.7874, 0.4444, 0.9621], ["O", 0.9953, 0.9464, 0.5082], ["Be", 0.5518, 0.5928, 0.8191], ["Be", 0.0688, 0.6315, 0.201], ["O", 0.86, 0.5937, 0.0414], ["O", 0.6972, 0.8819, 0.7412], ["Be", 0.9856, 0.2439, 0.5117], ["O", 0.8053, 0.7868, 0.4602], ["O", 0.1937, 0.0737, 0.1608], ["O", 0.1841, 0.7571, 0.9003], ["Be", 0.0381, 0.5733, 0.5433], ["Be", 0.2349, 0.7459, 0.5661], ["Be", 0.0976, 0.4651, 0.091], ["O", 0.1434, 0.4917, 0.4364], ["O", 0.3836, 0.3922, 0.9934], ["O", 0.6239, 0.4005, 0.0437], ["Be", 0.6109, 0.7808, 0.6871], ["Be", 0.1919, 0.824, 0.2662], ["O", 0.569, 0.6518, 0.4247], ["O", 0.5215, 0.7236, 0.7899], ["Hf", 0.8497, 0.896, 0.8395], ["Be", 0.1119, 0.805, 0.0036], ["Be", 0.5876, 0.3789, 0.4843], ["O", 0.9569, 0.0054, 0.1331], ["Hf", 0.2648, 0.2361, 0.1246], ["Be", 0.6626, 0.1272, 0.2435], ["Be", 0.8595, 0.0336, 0.2283], ["O", 0.7997, 0.9136, 0.2665], ["O", 0.547, 0.3978, 0.3494], ["O", 0.9051, 0.5843, 0.498], ["Be", 0.4237, 0.4156, 0.6839], ["Be", 0.197, 0.6238, 0.4108], ["O", 0.1238, 0.5968, 0.0642], ["O", 0.1725, 0.8567, 0.1186], ["Be", 0.4967, 0.2897, 0.2868], ["O", 0.2068, 0.0787, 0.4262], ["O", 0.4406, 0.0243, 0.4837], ["O", 0.5487, 0.069, 0.6968], ["O", 0.1171, 0.334, 0.0423], ["Be", 0.9691, 0.0194, 0.623], ["O", 0.2341, 0.1036, 0.6857], ["O", 0.0839, 0.5018, 0.6584], ["O", 0.7001, 0.6922, 0.1902], ["O", 0.9377, 0.1652, 0.6265], ["O", 0.4607, 0.4865, 0.8075], ["Hf", 0.3658, 0.0953, 0.8259], ["Be", 0.1239, 0.2352, 0.9029], ["Be", 0.5308, 0.1106, 0.0589], ["O", 0.6334, 0.051, 0.1273], ["O", 0.2964, 0.4581, 0.623], ["Be", 0.6174, 0.5689, 0.5442], ["Be", 0.9857, 0.2752, 0.0417], ["Be", 0.0558, 0.4239, 0.777], ["O", 0.1034, 0.288, 0.7721], ["Be", 0.3788, 0.541, 0.5414], ["Be", 0.201, 0.6235, 0.9491], ["Be", 0.4412, 0.6695, 0.0831], ["O", 0.9739, 0.8117, 0.9886], ["O", 0.3661, 0.6385, 0.9674], ["Hf", 0.5427, 0.3334, 0.8962], ["O", 0.4748, 0.8088, 0.1082], ["Hf", 0.6235, 0.549, 0.288], ["O", 0.4037, 0.3282, 0.1973], ["O", 0.2702, 0.8785, 0.526], ["O", 0.1296, 0.2803, 0.5377], ["Be", 0.5205, 0.1362, 0.4431], ["Be", 0.2655, 0.9786, 0.6279], ["O", 0.5643, 0.2415, 0.5285], ["O", 0.0834, 0.9142, 0.3104], ["O", 0.5326, 0.8381, 0.5832], ["Be", 0.8337, 0.6378, 0.1835], ["Be", 0.8012, 0.672, 0.5359], ["O", 0.3275, 0.8862, 0.3031], ["Be", 0.6656, 0.0177, 0.7536], ["Be", 0.348, 0.499, 0.9056], ["O", 0.7029, 0.4725, 0.4827], ["O", 0.4445, 0.2747, 0.734], ["O", 0.4084, 0.1084, 0.1212], ["O", 0.7968, 0.1507, 0.2743], ["O", 0.0055, 0.1519, 0.3909], ["O", 0.6821, 0.5536, 0.8499], ["Hf", 0.8843, 0.2187, 0.796], ["Be", 0.1543, 0.216, 0.6628], ["O", 0.8823, 0.3472, 0.097], ["Be", 0.1517, 0.2038, 0.3991], ["O", 0.4819, 0.5629, 0.1646], ["Be", 0.5288, 0.2008, 0.6513], ["Be", 0.1694, 0.418, 0.5593], ["O", 0.7719, 0.8814, 0.0163], ["Be", 0.1203, 0.4129, 0.3219], ["Be", 0.216, 0.5548, 0.7149], ["Hf", 0.4564, 0.8006, 0.4289], ["O", 0.1653, 0.6886, 0.2919], ["Be", 0.0737, 0.0219, 0.4134], ["O", 0.5935, 0.8729, 0.3333], ["O", 0.2485, 0.1762, 0.9339], ["Be", 0.4484, 0.4318, 0.1141], ["Be", 0.8997, 0.8922, 0.0784], ["O", 0.1042, 0.7012, 0.5149], ["Be", 0.4803, 0.9673, 0.6146], ["Be", 0.7579, 0.6342, 0.7666], ["Be", 0.7284, 0.8606, 0.3733], ["O", 0.1805, 0.2927, 0.2891], ["O", 0.2122, 0.5152, 0.8525], ["O", 0.9474, 0.7043, 0.2364], ["O", 0.9255, 0.4107, 0.839], ["Be", 0.0881, 0.9814, 0.1769], ["Hf", 0.35, 0.7829, 0.8283], ["O", 0.7738, 0.0741, 0.8192], ["Be", 0.9049, 0.432, 0.2061], ["O", 0.3305, 0.6523, 0.4679], ["O", 0.8996, 0.3357, 0.4303], ["O", 0.5151, 0.1583, 0.9293], ["O", 0.9874, 0.1832, 0.939], ["O", 0.3688, 0.936, 0.7164], ["Be", 0.8364, 0.4645, 0.4365], ["O", 0.8608, 0.7072, 0.8209], ["O", 0.7197, 0.306, 0.841], ["O", 0.6997, 0.6586, 0.6368], ["Be", 0.3055, 0.9858, 0.4235], ["O", 0.9788, 0.9632, 0.7471], ["O", 0.5507, 0.1657, 0.3129], ["Be", 0.9061, 0.6901, 0.9535], ["Hf", 0.6493, 0.8636, 0.1505], ["Hf", 0.9821, 0.7889, 0.4023], ["O", 0.8063, 0.5055, 0.2699], ["O", 0.5043, 0.483, 0.5763], ["Be", 0.8866, 0.2174, 0.354], ["Hf", 0.3357, 0.9473, 0.1205], ["O", 0.2706, 0.6903, 0.6917], ["O", 0.0403, 0.4753, 0.2225], ["O", 0.3563, 0.9437, 0.9368]]}, "structure_after_r2scan": {"lattice_angstrom": [[11.021, -0.06, -0.013], [-0.06, 10.965, -0.076], [-0.013, -0.076, 11.252]], "sites_fractional": [["Hf", 0.7878, 0.4464, 0.9625], ["O", 0.9985, 0.9476, 0.5053], ["Be", 0.548, 0.5928, 0.8184], ["Be", 0.0677, 0.6288, 0.2033], ["O", 0.8581, 0.6006, 0.0361], ["O", 0.6943, 0.8822, 0.7433], ["Be", 0.9917, 0.2394, 0.5163], ["O", 0.8063, 0.7855, 0.4565], ["O", 0.1982, 0.0738, 0.1582], ["O", 0.1806, 0.7522, 0.9037], ["Be", 0.0271, 0.5893, 0.5684], ["Be", 0.2343, 0.7461, 0.5656], ["Be", 0.0945, 0.46, 0.0946], ["O", 0.1558, 0.4861, 0.431], ["O", 0.383, 0.3868, 0.9882], ["O", 0.6169, 0.4012, 0.0399], ["Be", 0.6068, 0.7802, 0.6888], ["Be", 0.1939, 0.8237, 0.2651], ["O", 0.5742, 0.6487, 0.4231], ["O", 0.517, 0.7237, 0.7905], ["Hf", 0.8495, 0.8999, 0.8372], ["Be", 0.1114, 0.8051, 0.0054], ["Be", 0.587, 0.3753, 0.4855], ["O", 0.9588, 0.0139, 0.1364], ["Hf", 0.271, 0.2382, 0.1209], ["Be", 0.6625, 0.1314, 0.2452], ["Be", 0.8621, 0.04, 0.2326], ["O", 0.8021, 0.9186, 0.2684], ["O", 0.555, 0.3994, 0.3505], ["O", 0.8974, 0.5816, 0.5214], ["Be", 0.4201, 0.4156, 0.6817], ["Be", 0.1952, 0.6214, 0.4121], ["O", 0.1237, 0.5921, 0.0686], ["O", 0.173, 0.8537, 0.1203], ["Be", 0.5001, 0.2916, 0.2864], ["O", 0.211, 0.0809, 0.423], ["O", 0.4426, 0.0176, 0.4829], ["O", 0.5501, 0.0683, 0.6933], ["O", 0.117, 0.3298, 0.0434], ["Be", 0.9735, 0.015, 0.6228], ["O", 0.2332, 0.1038, 0.6858], ["O", 0.0824, 0.5044, 0.6607], ["O", 0.7008, 0.699, 0.1869], ["O", 0.9466, 0.1608, 0.6292], ["O", 0.4552, 0.4863, 0.8052], ["Hf", 0.3639, 0.093, 0.8264], ["Be", 0.1241, 0.234, 0.9025], ["Be", 0.5352, 0.1139, 0.0543], ["O", 0.6371, 0.059, 0.1269], ["O", 0.2927, 0.4596, 0.6253], ["Be", 0.6151, 0.5654, 0.5459], ["Be", 0.9847, 0.269, 0.0407], ["Be", 0.0671, 0.4312, 0.7875], ["O", 0.1036, 0.2891, 0.7743], ["Be", 0.374, 0.541, 0.5415], ["Be", 0.1988, 0.6198, 0.9533], ["Be", 0.4405, 0.6693, 0.0777], ["O", 0.9742, 0.8189, 0.9869], ["O", 0.3621, 0.6351, 0.9654], ["Hf", 0.5434, 0.3329, 0.8874], ["O", 0.4768, 0.8095, 0.1037], ["Hf", 0.6204, 0.5523, 0.2779], ["O", 0.4154, 0.3291, 0.1903], ["O", 0.2657, 0.8801, 0.5262], ["O", 0.1332, 0.2802, 0.5395], ["Be", 0.5182, 0.1326, 0.4409], ["Be", 0.2634, 0.9775, 0.6293], ["O", 0.5588, 0.2389, 0.5266], ["O", 0.0844, 0.9165, 0.308], ["O", 0.5309, 0.8352, 0.5842], ["Be", 0.831, 0.6376, 0.1776], ["Be", 0.7958, 0.6779, 0.5403], ["O", 0.3287, 0.8842, 0.303], ["Be", 0.6673, 0.0199, 0.7498], ["Be", 0.3448, 0.494, 0.9042], ["O", 0.7029, 0.4599, 0.5075], ["O", 0.4432, 0.2737, 0.7302], ["O", 0.4118, 0.1082, 0.1138], ["O", 0.7969, 0.1574, 0.2793], ["O", 0.0076, 0.1538, 0.3907], ["O", 0.6782, 0.553, 0.8486], ["Hf", 0.8905, 0.226, 0.793], ["Be", 0.1544, 0.2171, 0.6638], ["O", 0.8822, 0.3461, 0.0907], ["Be", 0.1575, 0.2059, 0.3969], ["O", 0.4835, 0.5638, 0.1565], ["Be", 0.5255, 0.1982, 0.6478], ["Be", 0.1676, 0.4206, 0.5554], ["O", 0.7727, 0.8901, 0.0151], ["Be", 0.1269, 0.4116, 0.3186], ["Be", 0.2149, 0.5553, 0.7146], ["Hf", 0.4598, 0.8007, 0.4288], ["O", 0.1626, 0.6889, 0.2959], ["Be", 0.0765, 0.0241, 0.4124], ["O", 0.5948, 0.8722, 0.3309], ["O", 0.2473, 0.1743, 0.9322], ["Be", 0.4655, 0.4266, 0.1007], ["Be", 0.9017, 0.9042, 0.072], ["O", 0.1006, 0.7002, 0.5151], ["Be", 0.4797, 0.9651, 0.6148], ["Be", 0.7541, 0.6338, 0.7658], ["Be", 0.7302, 0.8588, 0.3691], ["O", 0.1883, 0.2912, 0.2866], ["O", 0.2042, 0.511, 0.8513], ["O", 0.9459, 0.7001, 0.2376], ["O", 0.9301, 0.4169, 0.8444], ["Be", 0.0901, 0.9843, 0.1786], ["Hf", 0.3453, 0.7821, 0.8286], ["O", 0.779, 0.0782, 0.8105], ["Be", 0.9, 0.4294, 0.2028], ["O", 0.3293, 0.6545, 0.4707], ["O", 0.8987, 0.3315, 0.4511], ["O", 0.5175, 0.1566, 0.9245], ["O", 0.9864, 0.1802, 0.9346], ["O", 0.3668, 0.934, 0.7162], ["Be", 0.8369, 0.4522, 0.4855], ["O", 0.8578, 0.7088, 0.8201], ["O", 0.7222, 0.3085, 0.8401], ["O", 0.6943, 0.6615, 0.6386], ["Be", 0.3047, 0.9825, 0.4244], ["O", 0.9817, 0.9513, 0.7409], ["O", 0.5475, 0.1639, 0.3133], ["Be", 0.9033, 0.6966, 0.9502], ["Hf", 0.6515, 0.8688, 0.1488], ["Hf", 0.9845, 0.7903, 0.3982], ["O", 0.7953, 0.5045, 0.2481], ["O", 0.498, 0.4839, 0.5749], ["Be", 0.8853, 0.2192, 0.3651], ["Hf", 0.3373, 0.9464, 0.12], ["O", 0.2642, 0.692, 0.6914], ["O", 0.0377, 0.4697, 0.2247], ["O", 0.3523, 0.9419, 0.9365]]}, "run_times": ["r²SCAN and HSE06 on the channel's crystal in our DFT code (4 atoms): 11 s on 16 vCPUs (Intel Xeon).", "melt, quench and vibrations of the glass with PET-MAD, 6 runs (132 atoms): 2,787 to 2,950 s each on 4 vCPUs (AMD EPYC).", "r²SCAN relaxation of the glass in our DFT code, 6 runs (132 atoms): 144 to 952 s each on 16 vCPUs (AMD EPYC, Intel Xeon).", "levels of the glass in our DFT code, once with HSE06 and twice with dielectric-dependent PBE0, 6 runs (132 atoms): 293 to 838 s each on 16 vCPUs (AMD EPYC, Intel Xeon).", "melt and quench of the insulator on the channel with PET-MAD, 10 runs (320 atoms): 1,112 to 2,140 s each on 16 vCPUs (AMD EPYC, Intel Xeon).", "r²SCAN relaxation of the stack in our DFT code, 10 runs (410 atoms): 346 to 1,168 s each on 16 vCPUs (AMD EPYC, Intel Xeon)."]}